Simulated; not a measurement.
{"formula": "K2TiO3", "space_group": "Cmcm", "property": "point defect", "of": {"defect": "F on O's site", "site": ["O", "8e", 0.3737, 0, 0]}, "method": {"name": "r²SCAN supercell at one k-point, searched from several starting structures in PBEsol, corrected for its size, and set against HSE06's band edges", "program": "VASP 6.6.1, with our DFT code for the band edges and the permittivity, and pydefect 0.10.1 for the correction"}, "notes": ["The remaining notes are on the crystal's structure and ground state.", "In a wide-gap oxide of Ti, V, Nb, Ta, Mo or W, the gap in r²SCAN is typically 0 to 15% below the measured edge of absorption, by our tests."], "caution": "Some of these results are doubtful; see the notes after them.", "structure": {"cell": {"a": 10.029, "b": 6.955, "c": 5.446}, "sites": [["K", "8g", 0.1624, 0.1482, 0.25], ["Ti", "4c", 0, 0.5852, 0.25], ["O", "4c", 0, 0.8379, 0.25], ["O", "8e", 0.3737, 0, 0]], "relaxed_in": "r²SCAN", "starting_structure": "a calculated one from the Materials Project"}, "values": {"host_band_gap_eV": 5.19, "stable_charges": [1, 0], "transition_levels": [{"charges": "+1/0", "above_valence_band_eV": 4.26, "below_conduction_band_eV": 0.93}], "formation_energy_with_fermi_level_at_valence_band_top_eV": {"+1": -3.04, "0": 1.22, "-1": 7.22}, "formation_energy_with_fermi_level_in_mid_gap_eV": -0.44, "growth_for_these_energies": {"favours_the_defect": "most", "chemical_potentials_from_elements_at_0_K_eV": {"F": -5.46, "O": -4.77}, "in_equilibrium_with": ["solid KF from the Materials Project", "solid TiO from the Materials Project"]}, "unpaired_electrons": {"+1": 0, "0": 1}, "capture_of_a_carrier": {"charge_before": 0, "captures": "hole", "zero_phonon_line_eV": 4.26, "relaxation_energy_eV": 0.56, "mean_phonon_energy_meV": 79, "huang_rhys_factor": 7.0, "classical_barrier_to_nonradiative_capture_eV": 6.16, "emission_peak_if_radiative_eV": 3.7, "emission_width_at_300_K_eV": 0.52}}, "ground_state": {"method": "r²SCAN", "program": "our DFT code", "energy_above_hull_meV_per_atom": 0, "magnetic_order": "none"}, "notes_on_the_results": {"notes": ["Charges from +1 to −1 were calculated, in a supercell of 72 atoms whose images lie 10.0 Å apart. There, at one mean-value k-point, away from Γ, VASP relaxed ten defect structures with PBEsol, and then, with r²SCAN, the best at each charge that the defect held. A relaxation stops, often at its first step in the second functional, once it is predicted to gain under 4 meV more in the first or 8 meV in the second, and that gain is counted. One that runs out of steps may have up to 50 meV left. The size correction (after Kumagai and Oba) uses a static permittivity of 7 to 24 by axis. Of two sites it is on the one that is lowest at a charge of +1, by 0.19 eV in PBEsol. Its other charges were started only there, and on another site its levels may differ.", "Aligned by the mean electrostatic potential, HSE06's valence-band top lies 0.69 eV below r²SCAN's, and its conduction-band bottom 0.54 eV above r²SCAN's, whose gap is 3.96 eV with the supercell's settings. Unless it is said below, a deep level stays put while those edges move, so its depth changes by that edge's shift.", "At a charge of +1, it has 2 Ti at 2.15 Å, 1 O at 2.52 Å and 4 K at 2.70 to 2.87 Å, where O had 2 Ti at 1.95 Å, 1 O at 2.53 Å and 4 K at 2.72 to 2.82 Å. At a charge of 0, with one unpaired electron and 89% of the atoms' spin on four Ti, it has 2 Ti at 2.18 Å, 1 O at 2.53 Å and 4 K at 2.68 to 2.83 Å, where O had 2 Ti at 1.95 Å, 1 O at 2.53 Å and 4 K at 2.72 to 2.82 Å.", "At a charge of 0 the defect can capture a hole from the valence-band top, which frees 4.26 eV. The atoms then move, by 1.2 amu^½ Å in mass-weighted distance, and give 0.56 eV to phonons, so the emission peaks at 3.70 eV. Of that relaxation, 0.36 eV is the correction for the cell's size, mostly for the ions' polarisation beyond it. The motion and its forces are only those within the cell. By the forces that set off that motion, the phonons' mean energy is 79 meV, and so the Huang–Rhys factor is 7.0. That makes the band 0.49 eV wide at half its height in the cold, and 0.52 eV at 300 K. The two states' parabolas cross 6.2 eV up, which is the classical barrier to capture without light. Any error in HSE06's gap passes into these energies. Stiff modes rule the phonons' mean energy, so the Huang–Rhys factor is a lower bound. The hole is taken from its band's edge, though by this method it first traps itself in this crystal, by 0.72 eV, which would lower the zero-phonon line by as much. In our tests in GaN, this method's emission peaks were 0.15 to 0.9 eV too low.", "At a charge of −1 the extra electrons spread widely from each of the search's usual starting structures that settled in PBEsol, whose conduction band lies too low. So three distorted starting structures were relaxed again at a k-point where that band lies 0.22 eV higher. None gave a settled structure with those electrons localised in the gap. A DX centre isn't ruled out.", "F₂ and O₂ are taken as no richer than at 1000 K and 1 bar, and all else is at 0 K. With the Fermi level less than 3.04 eV above the valence-band top its energy is below zero, so it would form until it had pushed the Fermi level back.", "At a charge of −1, where it isn't stable, the last carriers may be the band's own, which only so small a cell holds near the defect. Only the nearest neighbours are listed, so longer bonds may be left out. In such a compound of Ti, HSE06's gap may be too wide as well as too narrow, and the levels' depths err with it. The edges' error also passes into the formation energies of charged states, and of those with a shallow or localised carrier."], "on_the_method": {"known_error": "Twenty donors' levels were 0.15 eV from measured ones on average, but the seven deeper than 0.1 eV were 0.4 off and the worst 1.4; formation energies were 0.5 eV off for Schottky and Frenkel pairs, nearly all in halides, and a like calculation of neutral oxygen vacancies was 0.8 eV off."}}, "run_times": {"this_property": ["Our DFT code, r²SCAN single point (12 atoms, 75 k-points): 8 s on 4 vCPUs (AMD EPYC).", "Our DFT code, HSE06 single point with band energies (12 atoms, 36 k-points, bands at 2 k-points): 36 s on 16 vCPUs (AMD EPYC).", "Our DFT code, r²SCAN single point with band energies (12 atoms, 90 k-points, bands at 4 k-points): 8 s on 4 vCPUs (AMD EPYC).", "Our DFT code, r²SCAN DFPT Γ-point phonons, permittivity and Born charges with their ground state (12 atoms, 75 k-points, further k-points of its own for the field's response): 27 s on 16 vCPUs (AMD EPYC).", "pydefect, finite-size charge corrections, 12 runs: 2 to 4 s each on 4 vCPUs (Intel Xeon), summing to 30 s.", "Its runs, timed or not, include those on the perfect crystal, and any on an element, but not those behind its hull of competing phases."]}}